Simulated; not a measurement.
{"formula": "La4Ag3In", "space_group": "R-3m", "property": "electric field gradients and quadrupole couplings", "method": {"name": "r²SCAN", "program": "dft", "known_error": "In our tests on 74 crystals, 83 quadrupole couplings of various elements lay typically 10% from the measured ones, and within 25% four times in five, though small ones can be far off."}, "notes": ["The gradients are for atoms at rest. Vzz is the tensor's principal value of largest size. A coupling is the size of eQVzz/h, for the isotope's tabulated quadrupole moment Q (Stone, IAEA, INDC(NDS)-0833, 2021). A site's number counts its element's sites in the structure's order.", "Spin–orbit coupling is left out, which can move the gradients at and beside In. In our tests it moved some heavy elements' by next to nothing, and Bi's in Bi₂Se₃ by over half."], "caution": "Some of these results are doubtful; see the notes after them.", "values": {"sites": {"La1": {"Vzz_1e21_V_per_m2": 2.42, "asymmetry": 0.0, "isotope": "139La", "quadrupole_coupling_size_MHz": 12.0, "highest_NQR_line_MHz": 2.58}, "La2": {"Vzz_1e21_V_per_m2": -3.95, "asymmetry": 0.0, "isotope": "139La", "quadrupole_coupling_size_MHz": 19.7, "highest_NQR_line_MHz": 4.22}, "Ag1": {"Vzz_1e21_V_per_m2": 3.0, "asymmetry": 0.0}, "Ag2": {"Vzz_1e21_V_per_m2": -0.35, "asymmetry": 0.0}, "In": {"Vzz_1e21_V_per_m2": -3.49, "asymmetry": 0.0, "Vzz_axis": "along c (towards a neighbouring La)", "isotope": "115In", "quadrupole_coupling_size_MHz": 65.2, "highest_NQR_line_MHz": 10.9}}}, "structure": {"cell": {"a": 5.452, "c": 26.689}, "sites": [["La", "6c", 0, 0, 0.1208], ["La", "6c", 0, 0, 0.3719], ["Ag", "3a", 0, 0, 0], ["Ag", "6c", 0, 0, 0.2454], ["In", "3b", 0, 0, 0.5]], "relaxed_in": "r²SCAN", "starting_structure": "a calculated one from the Alexandria database"}, "ground_state": {"method": "r²SCAN", "program": "dft", "energy_above_hull_meV_per_atom": 12, "magnetic_order": "none"}, "notes_on_the_results": {"notes": ["By Löwdin's projections, In's p orbital along the axis of Vzz holds 0.87 electrons, and the two across it 0.82 each on average. These counts move charge from anions to cations, so they compare only between sites with like neighbours, and to about 0.03 electron. In our tests an imbalance of under 0.2 electron followed the gradient poorly.", "At La1, La2, Ag1 and Ag2, a coarser mesh of k-points may change the gradient by up to a quarter, or by 0.04 × 10²¹ V/m² where it is small."]}, "run_times": {"this_property": ["r²SCAN single point with electric field gradients, 2 runs (8 atoms): 8 s (864 k-points) and 17 s (1,728 k-points) on 16 vCPUs (AMD EPYC).", "r²SCAN single point (8 atoms, 500 k-points): 29 s on 4 vCPUs (AMD EPYC).", "Together these used 8.6 vCPU-minutes."]}}